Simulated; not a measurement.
{"formula": "Hf2AlGe4", "space_group": "P-4m2", "property": "plasma frequency and Fermi velocity", "method": {"name": "r²SCAN", "program": "The DFT code and BoltzTraP2 26.3.1", "known_error": "In our tests on 28 metals, its plasma frequencies missed the measured ones by 13% in the median and were mostly too high, most of all in the magnets Fe and FeSn, at 1.7 and 2.6 times the measured."}, "notes": ["BoltzTraP2 interpolated the bands from 980 irreducible k-points. The sums over the Fermi surface are at 300 K, without spin–orbit coupling. The plasma frequency is Drude's, unscreened. All electrons are taken to have one mean free path λ, which isn't calculated. Correlations that make electrons heavier are left out."], "values": {"plasma_frequency_eV": 3.88, "rms_fermi_velocity_1e5_m_per_s": 6.12, "resistivity_times_mean_free_path_1e-16_ohm_m2": 24.1, "lowest_plasma_frequency_eV": 2.25, "highest_plasma_frequency_eV": 4.47, "resistivity_times_mean_free_path_along_best_axis_1e-16_ohm_m2": 18.4, "resistivity_times_mean_free_path_along_worst_axis_1e-16_ohm_m2": 62.2}, "structure": {"cell": {"a": 3.749, "c": 9.271}, "sites": [["Hf", "2g", 0, 0.5, 0.2671], ["Al", "1a", 0, 0, 0], ["Ge", "1c", 0.5, 0.5, 0.5], ["Ge", "1d", 0, 0, 0.5], ["Ge", "2g", 0, 0.5, 0.8211]], "relaxed_in": "r²SCAN", "starting_structure": "a calculated one from the Alexandria database"}, "ground_state": {"method": "r²SCAN", "program": "dft", "energy_above_hull_meV_per_atom": 87, "magnetic_order": "none"}, "notes_on_the_results": {"notes": ["The plasma frequency is 4.47 eV in the ab plane and 2.25 along c, with a root mean square of 3.88. On their own k-mesh, these sums have 0.29 states per eV and atom at the Fermi level.", "The resistivity times λ is 18.4 × 10⁻¹⁶ Ω m² in the ab plane and 62.2 along c, with a harmonic mean of 24.1."]}, "run_times": {"this_property": ["r²SCAN single point with band energies, 2 runs (7 atoms, 384 k-points): 26 s (bands at 72 k-points) and 39 s (bands at 164 k-points) on 4 vCPUs (Intel Xeon).", "r²SCAN single point with band energies, 5 runs (7 atoms, 384 k-points): from 9 s (bands at 360 k-points) to 33 s (bands at 320 k-points) on 16 vCPUs, summing to 2.0 min.", "BoltzTraP2, band interpolation and Boltzmann transport, 4 runs (7 atoms, 3 bands): from 4 s (72 irreducible k-points) to 9 s (980 irreducible k-points) on 4 vCPUs (AMD EPYC), summing to 22 s.", "Together these used 38 vCPU-minutes."]}}